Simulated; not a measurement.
{"title": "Self-diffusion of Zr in Zr, by vacancies", "series": ["Guests in Zr, on the host's site"], "method": "Plane-wave PAW DFT in our DFT code, in a neutral periodic cell of the ideal crystal, of fixed size, at 0 K, with no zero-point energy or spin–orbit coupling. The learned potential PET-MAD-S 1.6 proposed starting structures, and gives none of the values. r²SCAN relaxed them with quicker settings: a 2×2×2 k-mesh, a smearing of 0.2 eV, coarser grids, larger cores for a host's late metals, and plane waves that fade out around 390 eV. r²SCAN's energies are single points at those structures, on a 5×5×4 mesh (interpolated from a coarser one) with that cutoff at 390 eV and a search for lower electronic and magnetic states, and are extrapolated from a smearing of 0.1 eV to none. PBEsol, RPBE and optB86b-vdW gave single points on the coarse mesh, with spin only where r²SCAN has moments and with those structures stretched to each one's own lattice, and take r²SCAN's correction for the mesh.", "search": "The potential found 8 forms and tried 36 paths between them. r²SCAN then made 9 relaxations, screened the saddles that could matter by single points, and made 7 climbing-image elastic bands, from bent starts. No saddle's vibrations were calculated. The search allows one vacancy, within 5.8 Å of the guest, and at most one host atom on a wrong site, so it leaves out clusters of vacancies. This is diffusion through the perfect lattice, while in a real film grain boundaries are often much faster.", "definitions": "The guest is one marked atom of the host's. The migration barrier is the highest saddle of the lowest path found on which the guest can travel without end, over the defect's lowest form. The activation energy also has the cost of making the vacancy. A removed host atom joins the host. A relaxation volume is by how much the defect would swell the crystal at a fixed shape (which the bulk modulus also assumes), and directions are on the conventional cell's three axes.", "known_errors": "Against measurements, the main method's activation energies were 7% off on average (0.23 eV, and at worst 32% too low, for Pt in Pt) for self-diffusion in 9 metals, and 6% off on average (0.22 eV, and at worst 17% too high, for Al in Zr) for 14 solutes in Ni, W, Ti and Zr. Differences between guests in one host were off by 0.28 eV, which is 74% of their mean size, and 10 of the 11 over 0.3 eV had the right sign. That misses our mark for the differences. The barrier wasn't checked apart from the other terms. In tests, a final mesh 1.6 times as dense moved 9 barriers by 0.01 eV on average (0.4% of their size, and 0.03 eV at most), and 21 vacancies' formation energies by 0.03 eV on average (1.4% of their size, and 0.13 eV at most). Cells of twice the size moved 14 barriers by 0.09 eV on average (3.0% of their size, and 0.39 eV at most), and 12 vacancies' formation energies by 0.07 eV on average (2.3% of their size, and 0.29 eV at most). VASP in our DFT code's place moved 7 barriers by 0.01 eV on average (0.3% of their size, and 0.02 eV at most), and 4 vacancies' formation energies by 0.01 eV on average (0.3% of their size, and 0.02 eV at most). The search can miss a lower path or form. Of 53 routes that a test searched again, twice as hard and with other potentials, 4 ended with a saddle or a resting form over 0.1 eV lower, and 2 with one that much higher, by up to 23% of the barrier. ", "host": {"name": "Zr", "structure": "hexagonal close-packed", "space_group": "P6_3/mmc (194)", "r²SCAN lattice constants, Å": [3.245, 3.245, 5.155], "r²SCAN bulk modulus, GPa": 95, "supercell": "96 sites, at least 12.98 Å from their images"}, "values": {"migration barrier, eV": {"r²SCAN": 0.67, "PBEsol": 0.49, "RPBE": 0.61, "optB86b-vdW": 0.52}, "vacancy's formation energy, eV": {"r²SCAN": 2.29, "PBEsol": 2.18, "RPBE": 2.05, "optB86b-vdW": 2.17}, "activation energy with equilibrium vacancies, eV": {"r²SCAN": 2.96, "PBEsol": 2.67, "RPBE": 2.66, "optB86b-vdW": 2.68}, "directions": "That barrier is for travel within the (0 0 1) plane or any equivalent. A vacancy that goes further than 5.8 Å from the guest wasn't tried, and might open more directions at that barrier.", "migration barrier in all three dimensions (an upper bound), eV": {"r²SCAN": 0.75, "PBEsol": 0.6, "RPBE": 0.69, "optB86b-vdW": 0.62}, "agreement": "r²SCAN, PBEsol, RPBE and optB86b-vdW put the migration barrier from 0.49 to 0.67 eV, a spread of 27% of r²SCAN's value."}, "rates": {"about": "Each is log₁₀ of a rate in s⁻¹, as ν exp(−E/kT) with that functional's energy. ν is 1.8 THz, the frequency in a sine-shaped well of the limiting hop's r²SCAN height, length and mass. That leaves out the entropy and the number of equivalent hops, which can add two or more decades, and an error of 0.1 eV is 0.75 decades at 400 °C.", "one vacancy's passages over the highest saddle": {"100 °C": {"r²SCAN": 3.2, "PBEsol": 5.6, "RPBE": 4.1, "optB86b-vdW": 5.3}, "400 °C": {"r²SCAN": 7.2, "PBEsol": 8.6, "RPBE": 7.7, "optB86b-vdW": 8.4}, "800 °C": {"r²SCAN": 9.1, "PBEsol": 9.9, "RPBE": 9.4, "optB86b-vdW": 9.8}}, "one guest atom's, with equilibrium vacancies": {"100 °C": {"r²SCAN": -27.7, "PBEsol": -23.8, "RPBE": -23.7, "optB86b-vdW": -24.0}, "400 °C": {"r²SCAN": -9.9, "PBEsol": -7.7, "RPBE": -7.7, "optB86b-vdW": -7.8}, "800 °C": {"r²SCAN": -1.7, "PBEsol": -0.3, "RPBE": -0.2, "optB86b-vdW": -0.3}}}, "the lowest form, in r²SCAN": {"form": "The guest is on a site of Zr, 0.1 Å from its centre. Empty site: Zr (5.1 Å from the guest).", "guest's nearest atoms' distances, Å": {"Zr": [3.14, 3.14, 3.15, 3.23, 3.23, 3.23, 3.23, 3.23, 3.23, 3.25, 3.25, 3.25]}, "guest's moment, μB": 0.0, "relaxation volume, Å³": -10.0, "atoms around the guest (x y z from it, Å)": "Zr -1.62 -0.94 2.53; Zr 0.00 1.87 2.53; Zr 1.62 -0.94 2.53; Zr -3.23 -0.01 -0.10; Zr -1.60 2.80 -0.10; Zr 1.61 2.80 -0.10; Zr 1.63 -2.79 -0.10; Zr -1.63 -2.79 -0.10; Zr 3.23 -0.01 -0.10; Zr 0.00 1.85 -2.67; Zr -1.60 -0.93 -2.67; Zr 1.60 -0.93 -2.67"}, "the highest saddle, in r²SCAN": {"on a hop in which": "an atom of Zr moves 3.22 Å", "that atom's nearest atoms' distances, Å": {"Zr": [2.82, 3.0, 3.01, 3.2, 3.2, 3.22, 3.52, 3.52]}, "guest's nearest atoms' distances, Å": {"Zr": [3.14, 3.15, 3.2, 3.2, 3.2, 3.22, 3.22, 3.22, 3.22, 3.23, 3.23]}, "guest's moment, μB": 0.11, "relaxation volume, Å³": -13.0, "atoms around the guest (x y z from it, Å)": "Zr 1.64 2.68 0.00; Zr -1.48 -2.78 0.00; Zr 0.01 1.85 2.61; Zr -1.59 2.77 0.00; Zr 0.01 1.85 -2.61; Zr -1.63 -0.97 2.60; Zr 2.54 -1.98 0.00; Zr -1.63 -0.97 -2.60; Zr 1.57 -0.94 2.65; Zr -3.23 -0.05 0.00; Zr 1.58 -0.94 -2.65"}, "path": {"about": "Energies here are r²SCAN's with the quicker settings, over form A, which is the lowest with the final ones. These hops can be repeated without end, and each round advances the guest by 2.81 Å along [2 1 0] on average.", "forms": {"A": {"energy, eV": 0.0, "form": "The guest is on a site of Zr, 0.1 Å from its centre. Empty site: Zr (5.1 Å from the guest)."}, "B": {"energy, eV": 0.0, "form": "The guest is on a site of Zr, 0.04 Å from its centre. Empty site: Zr (3.2 Å from the guest)."}}, "hops": [{"from": "B", "to": "B", "in which": "the guest moves 3.22 Å", "top, eV": 0.64}, {"from": "B", "to": "B", "in which": "an atom of Zr moves 3.23 Å", "top, eV": 0.64}, {"from": "B", "to": "B", "in which": "an atom of Zr moves 3.22 Å", "top, eV": 0.64}]}, "run_times": ["r²SCAN relaxation of the perfect supercell, in our DFT code (96 atoms): 91 s on 16 vCPUs (AMD EPYC).", "r²SCAN single points at the full cutoff, on the fine mesh with a search for lower electronic states, and on the coarse mesh, in our DFT code, 10 runs (95 to 96 atoms): 557 to 3,525 s each on 16 vCPUs (AMD EPYC, Intel Xeon).", "single points in PBEsol, RPBE, optB86b-vdW, in our DFT code, 3 runs (95 to 96 atoms): 147 to 6,905 s each on 8 vCPUs (AMD EPYC).", "relaxations of a reference crystal or molecule in each functional, in our DFT code, 2 runs (2 atoms): 6 to 13 s each on 8 vCPUs (AMD EPYC).", "a search for forms and paths with the learned potential PET-MAD-S 1.6, which only proposes structures (95 atoms): 190 s on 8 vCPUs (AMD EPYC).", "a stretch of the search for the lowest path, which is many r²SCAN relaxations and elastic bands, in our DFT code, 2 runs (95 atoms): 1,386 to 3,124 s each on 16 vCPUs (AMD EPYC).", "a search for single sites' forms with the learned potential PET-MAD-S 1.6, which only proposes structures (95 atoms): 129 s on 4 vCPUs (AMD EPYC).", "r²SCAN relaxations of one site, in our DFT code (95 atoms): 86 s on 8 vCPUs (AMD EPYC)."]}